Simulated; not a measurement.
{"formula": "HfTiRh2", "space_group": "Cmcm", "property": "Bader charges", "method": {"name": "r²SCAN, with Bader's analysis of the density", "program": "our DFT code", "known_error": "In our tests on over 100 crystals, our DFT code's and VASP's mean charges of an element differed by 0.01 e in the median, and by about 0.3 e at most, in perchlorates, where our DFT code's match a calculation with all the electrons."}, "notes": ["A Bader charge is not an oxidation state: in a salt it's usually smaller, and in an alloy it also counts how the atoms share the space.", "Our own script averages the atoms' charges, and gives any maximum of the density on a bond between two like atoms of a non-metal or metalloid to those atoms.", "Electrons between the atoms, as in an electride, count as an atom's unless the density has a maximum there.", "The values leave out spin–orbit coupling."], "structure": {"cell": {"a": 5.98, "b": 9.607, "c": 4.478}, "sites": [["Hf", "4c", 0, 0.1407, 0.25], ["Ti", "4c", 0, 0.6277, 0.25], ["Rh", "8g", 0.2439, 0.3969, 0.25]], "relaxed_in": "r²SCAN", "starting_structure": "a calculated one from the Alexandria database"}, "values": {"mean_charges_e": {"Hf": 1.62, "Ti": 1.41, "Rh": -1.51}, "mean_basin_volumes_Å3": {"Hf": 13.1, "Ti": 10.0, "Rh": 20.6}}, "ground_state": {"method": "r²SCAN", "program": "our DFT code", "energy_above_hull_meV_per_atom": 67, "magnetic_order": "none"}, "run_times": {"this_property": ["Our DFT code, r²SCAN single point with Bader charges (8 atoms, 756 k-points): 59 s on 4 vCPUs (Intel Xeon)."]}}